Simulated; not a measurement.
{"formula": "GaSb", "space_group": "F-43m", "property": "barrier to an ion's migration", "of": {"ion": "Ga", "charge": 3, "mechanism": "interstitial", "path": "the easiest"}, "method": {"name": "r²SCAN+rVV10 in a supercell, on paths from nudged elastic bands in the learned potential PET-MAD", "program": "The DFT code, with UPET 0.3.1 and ASE 3.30 for the paths", "known_error": "For insulators' own interstitials we have compared only four barriers with measurements, and plain r²SCAN was 0.2 to 0.4 eV too low for F in three fluorites, and 0.06 for Ag in AgBr."}, "notes": ["The values leave out spin–orbit coupling.", "The remaining notes are on the crystal's structure and ground state.", "Without spin–orbit coupling, a narrow gap in r²SCAN+rVV10 of a compound of Sb, Te, Hg or Tl can be too wide as well as too narrow.", "With spin–orbit coupling a gap in r²SCAN+rVV10 is usually too narrow, so it needn't be nearer the real one than the gap without."], "structure": {"cell": {"a": 6.104}, "sites": [["Ga", "4a", 0, 0, 0], ["Sb", "4c", 0.25, 0.25, 0.25]], "relaxed_in": "r²SCAN+rVV10", "starting_structure": "a calculated one from the Materials Project"}, "values": {"barrier_eV": null}, "ground_state": {"method": "r²SCAN+rVV10", "program": "dft", "energy_above_hull_meV_per_atom": 0, "magnetic_order": "none"}, "notes_on_the_results": {"notes": ["No barrier is given, since with the charge of Ga as a simple ion, the supercell of one of the interstitial's forms has no gap left, so either that isn't its charge or the supercell is too small.", "The search ran in the learned potential PET-MAD, in a supercell of 54 atoms that repeats every 12.9 Å, with the crystal's lattice held. The interstitial is made by adding Ga³⁺, against a uniform background charge. A real interstitial may take a lower charge than that.", "As the potential relaxes it, without DFT, the interstitial can rest in several forms. Form A is at (0.25, 0.25, 0.75), with 4 Ga at 2.72 Å and 6 Sb at 3.11 Å. Form B, which is 0.23 eV higher, is at (0.00, 0.00, 0.50), with 4 Sb at 2.74 Å and 6 Ga at 3.12 Å.", "Energies are counted from the interstitial's lowest form, and the potential's values, with the same correction for the cell's size, are in brackets. Those, and the lengths of the hops, come from structures that the potential relaxed and DFT didn't. The interstitial's hop calculated in r²SCAN+rVV10 is one from form A to form B, of 2.64 Å along ⟨111⟩, with its saddle at 0.77 eV (0.85).", "For the lowest interstitial, DFT's energy is that of a structure which the potential relaxed and DFT didn't. The potential's own energies, on structures that it relaxed and DFT didn't, give 0.85 eV. Taken as they stand, DFT's give a path in all three directions at 0.77 eV, which includes −0.03 eV for the cell's size, from structures that the potential relaxed and DFT didn't. That figure fails a check, so it may be far off, and doesn't count as a value.", "In the supercell the potential has 0.88 eV for the saddle that limits its own easiest path, and on the same structures, with no atom moved, a second potential, PET-OMat, has 1.06 eV."]}, "run_times": {"this_property": ["The learned potential PET-MAD, relaxations and nudged elastic bands for an interstitial's hops (55 atoms, at least 2 paths, minima and saddles relaxed again with 325 atoms): 2.0 min on 16 vCPUs (AMD EPYC).", "The learned potential PET-MAD, finite-difference Hessian to precondition DFT's steps, 2 runs (55 atoms): 31 to 33 s each on 4 vCPUs (Intel Xeon).", "r²SCAN+rVV10 single point, 3 runs (55 atoms, 4 k-points, charged cell): 7.4 to 9.5 min each on 4 vCPUs (Intel Xeon), summing to 26 min.", "Together these used 2.3 vCPU-hours."]}}